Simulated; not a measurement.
{"material": "amorphous La₉₂Hf₈ oxynitride with 8% N", "nominal_atomic_percent": {"Hf": 3.22, "La": 37.09, "N": 4.78, "O": 54.91}, "how_its_cells_were_made": "The learned potential PET-MAD-S 1.6 cooled 6 melts of about 99 atoms (starting temperature 3800 to 4300 K) at 89 to 760 K/ps, with its pressure corrected to DFT's, to 45% of their starting temperature, and then to 300 K in a few ps. VASP, in r²SCAN+rVV10 without spin, then relaxed each glass's atoms and volume at 0 K. Springs kept the hot anions from pairing. So fast a quench leaves more disorder than a real glass has, and the composition may really crystallise or unmix.", "cell": "Number 2 of 6. One cell's values scatter about the glass's.", "atoms_in_the_cell": {"Hf": 3, "La": 36, "N": 4, "O": 54}, "structure": {"method": "A learned potential's quench, last relaxed in r²SCAN+rVV10 by our DFT code.", "cubic_cell_side_angstrom": 11.974, "positions_angstrom": {"Hf": [[4.14, 4.35, 6.29], [10.21, 5.35, 8.11], [1.38, 6.07, 0.14]], "La": [[3.65, 9.44, 10.9], [5.2, 10.06, 2.08], [0.63, 9.18, 1.09], [10.01, 2.69, 5.56], [7.56, 1.04, 2.48], [1.92, 2.79, 0.57], [6.5, 3.77, 11.85], [3.96, 2.32, 3.25], [5.43, 7.59, 5.5], [6.92, 4.88, 8.52], [10.34, 3.53, 2.1], [6.95, 7.86, 10.57], [7.02, 10.19, 8.07], [11.97, 0.22, 3.08], [9.71, 6.04, 4.64], [4.51, 6.64, 1.12], [1.57, 4.91, 3.42], [8.45, 10.54, 4.66], [0.1, 8.19, 9.29], [0.65, 3.49, 9.38], [5.01, 11.56, 5.41], [3.66, 6.03, 9.35], [10.72, 11.78, 7.75], [9.79, 5.91, 11.66], [1.37, 1.93, 6.19], [2.65, 10.0, 7.49], [9.16, 10.69, 11.88], [2.5, 8.39, 3.76], [3.91, 1.28, 8.76], [6.67, 4.59, 3.46], [11.35, 8.93, 5.49], [7.02, 1.94, 6.95], [7.96, 7.77, 2.25], [0.82, 0.07, 10.63], [9.36, 2.06, 10.44], [1.17, 5.93, 6.7]], "N": [[1.59, 1.87, 2.78], [5.53, 8.67, 0.27], [5.81, 0.15, 7.66], [5.71, 5.62, 10.43]], "O": [[6.1, 2.76, 2.0], [3.06, 11.16, 9.38], [5.09, 0.24, 3.12], [8.88, 8.05, 0.15], [3.45, 4.29, 1.91], [2.66, 3.5, 5.07], [2.61, 4.28, 7.75], [11.38, 4.26, 4.19], [5.25, 8.78, 9.05], [0.36, 4.67, 1.19], [9.37, 10.19, 6.71], [9.58, 8.46, 4.06], [9.22, 1.58, 7.66], [1.12, 9.63, 10.81], [2.01, 6.85, 1.9], [5.19, 5.89, 7.22], [6.55, 9.71, 5.65], [10.47, 11.8, 10.09], [5.4, 3.36, 5.02], [2.14, 4.67, 10.88], [9.56, 5.96, 2.22], [2.89, 7.23, 11.26], [0.13, 5.93, 8.94], [0.32, 9.88, 7.53], [0.82, 1.26, 8.43], [5.13, 3.19, 7.72], [4.93, 7.97, 3.13], [9.92, 1.37, 3.07], [8.65, 3.7, 3.9], [3.43, 6.08, 5.17], [10.82, 6.9, 6.8], [7.26, 2.96, 9.76], [3.08, 0.44, 6.52], [11.46, 0.72, 5.54], [11.63, 3.93, 7.09], [10.35, 4.1, 9.71], [8.25, 0.78, 0.24], [7.66, 10.4, 2.33], [3.71, 9.46, 5.46], [2.14, 7.73, 8.15], [6.65, 5.78, 1.39], [8.84, 3.79, 0.25], [0.64, 9.87, 3.66], [8.86, 4.63, 6.79], [11.49, 11.09, 0.92], [8.87, 6.36, 9.32], [7.37, 0.65, 4.97], [11.83, 7.19, 11.62], [0.72, 7.09, 4.68], [8.01, 9.95, 10.05], [2.78, 1.59, 10.81], [7.33, 6.6, 4.44], [11.88, 2.19, 11.35], [2.88, 9.69, 1.41]]}}, "density": {"method": "The volume that VASP's r²SCAN+rVV10 gave after the learned potential's quench.", "known_error": "It was 4% from the measured density (root mean square) in 45 oxide glasses and dense films.", "g_per_cm3": 6.25}, "thermal_conductivity": {"method": "Calculated by the harmonic theory of Allen and Feldman, in r²SCAN+rVV10 without spin, by our plane-wave PAW DFT code. That relaxed the cell's atoms again at its volume, to 0.003 eV/Å, and found its force constants by perturbation theory, at 500 eV and Γ. They were interpolated to 4×4×4 wavevectors, with the long-ranged forces of the Born charges. A mode's diffusivity sums its couplings to the others by the heat flux, and we gave that sum's delta function a Gaussian's standard deviation of 0.8 meV, which is four spacings of the lower half of the modes. The modes have Bose–Einstein statistics, and the structure is frozen at every temperature. Anharmonicity, the long free paths of sound waves, any electrons' heat and a film's interfaces are left out.", "known_error": "It usually reads low, and it failed its check on films. For about 55 bulk oxide glasses at room temperature, it gave a median 0.8 of the measured value, and 0.65 to 1.1 for eight in ten. About a quarter of those were measured as diffusivities, which we multiplied by our own heat capacities. For 19 oxide and nitride films the median was 0.8 too, but that range was 0.5 to 1.6, and it predicted the changes between one laboratory's films no better than assuming none. In–Zn and In–Ga–Zn oxides read 0.45 to 0.75, and no oxide of Hf or Zr could be checked. Other temperatures are nearly unchecked, and the cold values can be much lower still, as Si₃N₄'s was at 100 K.", "at_300_k_w_per_m_k": 0.675, "along_x_y_and_z_at_300_k_w_per_m_k": [0.658, 0.677, 0.689], "by_temperature_w_per_m_k": {"100 K": 0.409, "150 K": 0.527, "200 K": 0.6, "250 K": 0.645, "300 K": 0.675, "400 K": 0.708, "500 K": 0.726, "600 K": 0.736}}, "dielectric_response": {"method": "Perturbation theory in r²SCAN+rVV10 by our DFT code, on a shifted 2×2×2 mesh, with the ions' part from the harmonic modes at Γ. One soft mode can dominate that part in a cell.", "known_error": "These weren't themselves checked against measurements. In 356 oxide cells both constants were a median 2% above those of a method in VASP, whose static constant erred by about 25% against measured oxides. That one was 1.6 to 1.8 times too high for five of nine films with much La or Zr, and only 0.4 to 0.6 of the four highest measured constants, those of Nb₂O₅, SrTa₂O₆, LaLuO₃ and a bismuth borate.", "electronic_dielectric_constant": 4.44, "static_dielectric_constant": 25.0, "mean_born_charges_e": {"Hf": 4.62, "La": 4.0, "N": -3.33, "O": -2.67}}, "notes_on_the_results": {"remarks": ["3 of the 6 melts showed Bragg peaks at first, and ended amorphous only when cooled again, faster."]}, "run_times": ["r²SCAN+rVV10 relaxation, perturbation theory with a field and Allen–Feldman sums in our DFT code (97 atoms): 838 s on 16 vCPUs (AMD EPYC)."]}